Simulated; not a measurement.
{"formula": "Rb2CaNp3O12", "space_group": "C2/m", "property": "magnetic ground state among collinear orders", "method": {"name": "r²SCAN+U (U = 1 eV on Np)", "program": "dft", "known_error": "Our tests don't give its error for the magnetic order of a compound of Np or Pu, and it can choose the wrong order, or give one to a crystal that really has none."}, "notes": ["The moments are spins alone, and a site's is that within a sphere whose radius is about 0.4 of its atom's shortest bond.", "A label such as Np1 counts that element's sites, in the structure's order.", "The values with spin–orbit coupling rest on a further run, with no atom moved and the spins started along c. All the others leave it out. A small change in an actinide's spin doesn't show that the coupling matters little.", "The moments on neptunium are the spins alone, without the orbital moment, which opposes the spin and is usually as large or larger. The real moments on neptunium, and their order, may be quite different, or they may vanish.", "With spin–orbit coupling a gap in r²SCAN+U is usually too narrow, so it needn't be nearer the real one than the gap without.", "With a U, an order of the f orbitals can distort a crystal far more than it really does."], "caution": "Some of these results are doubtful; see the notes after them.", "values": {"magnetic_order": "ferromagnetic", "kind_of_order_is_decided_in_this_method": false, "net_moment_μB_per_formula_unit": 1.0, "magnetisation_T": 0.034, "site_moments_μB": {"Np1": 0.9, "O1": -0.04}, "with_spin_orbit": {"sizes_of_spin_moments_μB": {"Np": {"from": 0.01, "to": 0.84}}, "net_spin_moment_μB_per_formula_unit": 0.95}, "without_it_on_the_same_k_points": {"sizes_of_spin_moments_μB": {"Np": {"from": 0.01, "to": 0.9}}, "net_spin_moment_μB_per_formula_unit": 1.0}, "list_of_orders": [{"order": "spins opposed in all of the Np1–Np1 pairs at 7.58 Å and all at 7.73 Å", "energy_meV_per_magnetic_atom": 0.0}, {"order": "parallel spins", "energy_meV_per_magnetic_atom": 0}, {"order": "spins opposed in all of the Np1–Np1 pairs at 7.58 Å and half at 7.73 Å", "energy_meV_per_magnetic_atom": 0.1}, {"order": "spins opposed in none of the Np1–Np1 pairs at 7.58 Å and half at 7.73 Å", "energy_meV_per_magnetic_atom": 0.2}]}, "structure": {"cell": {"a": 13.226, "b": 8.007, "c": 7.582, "beta": 121.98}, "sites": [["Rb", "4i", 0.345, 0, 0.5271], ["Ca", "2a", 0, 0, 0], ["Np", "2c", 0, 0, 0.5], ["Np", "4e", 0.25, 0.25, 0], ["O", "4i", 0.0777, 0, 0.3547], ["O", "4i", 0.3092, 0, 0.0614], ["O", "8j", 0.1181, 0.1979, 0.698], ["O", "8j", 0.1479, 0.2005, 0.0921]], "relaxed_in": "r²SCAN+U (U = 1 eV on Np)", "starting_structure": "a calculated one from the Alexandria database"}, "ground_state": {"method": "r²SCAN+U", "program": "dft", "energy_above_hull_meV_per_atom": 81}, "notes_on_the_results": {"notes": ["By their coarse meshes of k-points, the list's energies can be several meV off.", "The crystal's relaxation moved far from the starting structure.", "The crystal's relaxation began in space group R-3m with 18 atoms in the primitive cell, and didn't keep that symmetry.", "The magnetic order is undecided, since the lowest states are too close to rank with confidence. One of them has opposed spins and no net moment, and the values are for another. The spins lie 7.6 Å or more apart and hardly couple, so they would be paramagnetic at all but the lowest temperatures.", "This is the lowest state found from seven collinear starts. The list's distances and energies, per magnetic atom, are from rougher runs with fewer k-points, on the structure relaxed from parallel spins. With the full k-points, and relaxed only where that promised a gain, the best other state lies within 0.1 meV per magnetic atom of it. The list leaves out further states, from +0.3 up. The atoms that count as magnetic here are 1/3 of the Np.", "The electrons with a U may settle in several states, and this is the lowest that a search found in this cell. The orbitals with a U have less symmetry than the starting structure, and the atoms were free to follow."]}}